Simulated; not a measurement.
{"formula": "AgTeO4", "space_group": "Cccm", "property": "band gap and magnetic moments under pressure", "method": {"name": "r²SCAN, from cells of slightly less and more volume with the shape and atoms relaxed, at 0 K", "program": "dft", "known_error": "In our tests of r²SCAN on nine mostly stiff crystals without moments, the gap's dE/d ln V was on average 1.0 eV from the measured one and its dE/dP 7 meV per GPa, though a soft crystal's error per GPa can be many times that, and those tests say nothing of a magnet's slopes."}, "notes": ["The slopes leave out spin–orbit coupling, which can change them.", "The remaining notes are on the crystal's structure and ground state.", "r²SCAN can choose the wrong magnetic order, or give one to a crystal that really has none."], "caution": "Some of these results are doubtful; see the notes after them.", "values": {"gap_slope_with_pressure_meV_per_GPa": 9.8, "gap_slope_with_log_volume_eV": -0.72, "least_direct_gap_slope_with_log_volume_eV": -0.94, "log_moment_slope_with_log_volume": -0.09, "hydrostatic_bulk_modulus_GPa": 73.7}, "structure": {"cell": {"a": 5.388, "b": 10.87, "c": 5.956}, "sites": [["Ag", "4e", 0.25, 0.25, 0], ["Te", "4a", 0, 0, 0.25], ["O", "8h", 0, 0.1756, 0.25], ["O", "8l", 0.2402, 0.0056, 0]], "relaxed_in": "r²SCAN", "starting_structure": "a calculated one from the Alexandria database"}, "ground_state": {"method": "r²SCAN", "program": "dft", "energy_above_hull_meV_per_atom": 80, "band_gap_eV": 0.37, "band_gap_with_spin_orbit_eV": 0.37, "magnetic_order": "antiferromagnetic"}, "notes_on_the_results": {"notes": ["With 1% less and more volume (steps of 0.01 in ln V), and the shape and atoms relaxed, in the same magnetic order, the pressure changes by +0.76 and −0.71 GPa, which is a bulk modulus of 73.7 GPa. Each 1% of volume changes a by 0.73%, b by 0.17% and c by 0.10%.", "The r²SCAN gap changes by +7 meV when squeezed and by −7 meV when stretched, so dE/d ln V is −0.72 eV and dE/dP is 9.8 meV per GPa.", "The least direct gap changes by +9 meV when squeezed and by −10 meV when stretched, so its dE/d ln V is −0.94 eV and its dE/dP is 12.8 meV per GPa.", "The integral of the spin density's size, which is 0.09 μB per atom, changes by +0.08% when squeezed and by −0.09% when stretched, so d ln m/d ln V is −0.09.", "A slope of under 1 eV in the volume is within the method's error, so even its sign is unsure.", "The remaining notes are on the crystal's structure and ground state.", "The crystal's relaxation began in space group P2/m with 12 atoms in the primitive cell, and ended within 0.03 Å of the higher symmetry of space group Cccm.", "The crystal lies 80 meV per atom above another structure of this formula, one built by analogy with a form of AgNpO₄, in space group P2_1/c.", "Without a U, the gap in r²SCAN of a compound with moments on an open d shell can be several times too narrow."]}, "run_times": {"this_property": ["r²SCAN relaxation in a fixed cell, 6 runs (12 atoms, 240 k-points, spin-polarised): from 13 s (2 steps) to 30 s (4 steps) on 16 vCPUs, summing to 2.2 min.", "r²SCAN single point with band energies, 3 runs (12 atoms, 240 k-points, bands at 80 k-points, spin-polarised): 12 to 15 s each on 16 vCPUs (AMD EPYC), summing to 41 s.", "Together these used 46 vCPU-minutes."]}}